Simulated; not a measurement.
{"material": "P3₁21 GeO₂(10-11) on Fm-3m Cu(110)", "what": "A dielectric film's permittivity, and the inverse capacitance of its ideal interface, calculated in r²SCAN+rVV10", "check_against_measurements": "The interface capacitance from this method failed its check against measurements, so it is only an ideal, abrupt interface's and shouldn't be taken for a real device's. On six measured capacitors it did worse than guessing, being about 60 m²/F too low for two of amorphous Al₂O₃, for which sapphire stood in, and from 7 too low to 9 too high for the others. The permittivities were far better than guessing, but also missed the bars that were set beforehand: the static one through a few crystals with soft modes, and the electronic one narrowly.", "cell": {"method": "Both lattices are from r²SCAN+rVV10 in VASP, and the electrode is strained to fit the film. This is the pair's smallest fit, whose faces needn't be those that would grow. The learned potential PET-MAD, with D3's dispersion, relaxed 32 placings and chose the endings and how the two lie. r²SCAN+rVV10 in our DFT code then relaxed the stack to 0.01 eV/Å, within any symmetry that it nearly had, and with the electrode's last 3 Å held where that potential left it. The DFT runs have no spin. It wasn't searched for unstable modes, and nothing tests whether the two would react.", "film": {"bulk_lattice_lengths_A": [4.927, 4.927, 5.651], "atoms": 63, "thickness_between_outer_atoms_A": 22.9, "plane_at_the_interface_before_relaxing": "1 O"}, "electrode": {"bulk_lattice_lengths_A": [3.569, 3.569, 3.569], "atoms": 32, "thickness_between_outer_atoms_A": 8.9, "plane_at_the_interface_before_relaxing": "4 Cu", "strain_in_the_plane": "−0.8% and −2.4%"}, "shortest_distance_across": "2.01 Å, from the electrode's Cu to the film's O"}, "with_frozen_ions": {"method": "r²SCAN+rVV10, with electrons and then holes drawn in by a charged sheet over the film. The ions are frozen.", "program": "our DFT code", "no_value": "The gate changed the filling of the film's own levels by more than our limit, which is 2% of the added carriers, with both electrons and holes. That says nothing of a real stack's leakage, since this functional's gaps are too narrow and the levels may belong to the film's cut faces."}, "bulk_crystal": {"method": "The dielectric response of the film's bulk crystal in r²SCAN+rVV10, along the film's normal, at 0 K and in a fixed cell", "program": "our DFT code", "known_error": "Against measurements, the electronic value was 5% too high on average (41 crystals). The static one was a median of 5% off (43), but up to 60% too high where a mode is soft, and over three times too high in rutile.", "pressure_at_this_lattice_GPa": -0.1, "static_permittivity": 6.07, "electronic_permittivity": 3.02}, "structure": {"about": "As relaxed above. The first 63 atoms are the film's.", "cell_in_the_plane_A": [[4.927, 0.0], [-2.464, 7.081]], "symbols": "O O Ge O Ge O Ge O O O O Ge O Ge O Ge O O O O Ge O Ge O Ge O O O O Ge O Ge O Ge O O O O Ge O Ge O Ge O O O O Ge O Ge O Ge O O O O Ge O Ge O Ge O O Cu Cu Cu Cu Cu Cu Cu Cu Cu Cu Cu Cu Cu Cu Cu Cu Cu Cu Cu Cu Cu Cu Cu Cu Cu Cu Cu Cu Cu Cu Cu Cu", "positions_A": "1.78 6.38 38.86; 2.18 1.43 38.29; -0.82 4.48 36.96; 0.01 3.19 37.73; 3.25 0.07 37.82; 2.43 4.18 37.11; 1.60 2.64 37.25; -0.38 6.11 36.81; 3.94 0.83 36.30; 1.53 2.17 35.54; -0.54 4.11 34.99; 3.72 0.18 34.73; 2.12 5.72 34.50; 0.44 2.70 34.32; -0.30 6.93 34.00; -1.20 5.46 33.93; 4.31 1.47 33.68; 1.36 3.26 32.96; -1.09 4.78 32.33; 1.91 6.62 31.53; 1.25 2.66 31.31; 2.08 1.14 31.10; 2.87 5.27 30.95; -0.39 2.39 30.80; 3.73 0.86 30.59; 1.88 3.97 30.35; -0.99 5.68 29.64; 3.90 0.33 28.93; 1.92 2.09 28.13; -1.17 5.19 27.96; -0.36 3.67 27.68; 2.91 0.76 27.57; 2.10 4.94 27.47; 1.29 3.41 27.19; -0.56 6.52 27.02; 3.95 1.16 26.24; 1.48 2.92 25.52; -0.54 4.65 24.74; 3.77 0.67 24.56; 2.11 6.23 24.28; 0.46 3.33 24.17; 2.11 0.42 24.09; -1.16 5.98 23.79; 4.38 2.00 23.62; 1.48 3.73 22.83; -0.97 5.50 22.12; 4.41 0.14 21.35; 1.30 3.25 21.16; 2.11 1.72 20.89; 2.93 5.90 20.78; -0.36 2.99 20.67; 3.76 1.46 20.41; 1.93 4.57 20.23; -0.96 6.28 19.43; 3.93 0.94 18.75; 1.95 2.75 17.90; -1.17 5.77 17.77; -0.33 4.30 17.35; 2.97 1.44 17.37; 2.10 5.59 17.26; 1.35 4.01 16.76; 1.93 0.06 16.81; 4.01 1.63 15.99; 0.51 1.67 6.00; 1.75 3.44 7.16; 0.52 1.67 8.47; 1.75 3.44 9.71; 0.51 1.67 10.97; 1.75 3.47 12.20; 0.52 1.66 13.43; 1.73 3.42 14.59; 2.98 5.21 6.00; -0.72 6.98 7.16; 2.98 5.21 8.47; -0.72 6.98 9.74; 2.98 5.21 10.98; -0.71 6.96 12.28; 2.98 5.24 13.61; -0.71 7.05 14.79; 2.98 1.67 6.00; -0.72 3.44 7.16; 2.98 1.67 8.47; -0.72 3.45 9.74; 2.99 1.67 10.98; -0.72 3.48 12.32; 2.97 1.67 13.44; -0.73 3.34 14.90; 0.51 5.21 6.00; 1.75 6.98 7.16; 0.52 5.21 8.47; 1.75 6.97 9.73; 0.51 5.21 10.99; 1.74 6.94 12.29; 0.50 5.24 13.61; 1.76 7.09 14.83"}, "run_times": ["structure search with the learned potential PET-MAD and D3 (95 atoms): 230 s on 16 vCPUs (AMD EPYC).", "r²SCAN+rVV10 relaxation of the stack in our DFT code (95 atoms): 621 s on 16 vCPUs (AMD EPYC).", "r²SCAN+rVV10 gating of the stack with frozen ions in our DFT code, 2 runs (95 atoms): 737 to 852 s each on 16 vCPUs (AMD EPYC).", "r²SCAN+rVV10 dielectric response of the bulk crystal in our DFT code (9 atoms): 50 s on 16 vCPUs (AMD EPYC)."]}